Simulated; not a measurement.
{"formula": "Rb2PtS2", "space_group": "Immm", "property": "band gap", "method": {"name": "HSE06, without phonons or spin–orbit coupling, but for the values that name the coupling", "program": "dft", "known_error": "In our tests on nine compounds of Pd, Pt or Ir without moments, none an oxide, fluoride or chloride, HSE06 missed the measured gap by 0.3 eV on average, either way."}, "notes": ["HSE06's band edges were sought on its k-mesh, at points where the ground state's bands lie at or near their edges, and where its own levels pointed to a narrower gap. So a place that symmetry doesn't fix is usually taken from those bands, and is only rough.", "The change that spin–orbit coupling makes to the gap is from HSE06 made self-consistent with it.", "Coordinates of k are in the reciprocal axes of the conventional cell."], "caution": "The crystal's structure or ground state is in some doubt; see the notes after the results.", "values": {"band_gap_eV": 2.41, "gap_type": "indirect", "valence_top_at": "Γ", "conduction_bottom_at": "near k = (0.26, 0.5, 0)", "least_direct_gap_eV": 3.05, "least_direct_gap_at": "zone-boundary point k = (0.5, 0.5, 0.5)", "band_gap_with_spin_orbit_eV": 2.43, "least_direct_gap_with_spin_orbit_eV": 3.03}, "structure": {"cell": {"a": 3.636, "b": 7.253, "c": 9.773}, "sites": [["Rb", "4i", 0, 0, 0.3083], ["Pt", "2b", 0, 0.5, 0.5], ["S", "4g", 0, 0.2106, 0]], "relaxed_in": "r²SCAN+rVV10", "starting_structure": "a measured one from the Crystallography Open Database"}, "ground_state": {"method": "r²SCAN+rVV10", "program": "dft", "energy_above_hull_meV_per_atom": 0, "band_gap_eV": 1.5, "band_gap_with_spin_orbit_eV": 1.5, "magnetic_order": "none"}, "notes_on_the_results": {"notes": ["The remaining notes are on the crystal's structure and ground state.", "Learned potentials relaxed some other structures of this formula and put them higher, and DFT didn't calculate them, so one may still be lower."]}, "run_times": {"this_property": ["HSE06 single point with band energies, 2 runs (5 atoms): 8 s (45 k-points, bands at 2 k-points) and 15 s (135 k-points, bands at 8 k-points) on 16 vCPUs (AMD EPYC).", "HSE06+SOC single point with band energies (5 atoms, 45 k-points, bands at 2 k-points): 39 s on 16 vCPUs (AMD EPYC).", "Together these used 17 vCPU-minutes."]}}